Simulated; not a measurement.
{"formula": "LaNi4Ir", "space_group": "Cmmm", "property": "Mössbauer parameters", "of": {"nucleus": "193Ir"}, "method": {"name": "r²SCAN", "program": "dft", "known_error": "These runs use the DFT code's usual PAW data, as the ground state did."}, "notes": ["The hyperfine field rests on the calculated magnetic order, leaves out its orbital and dipolar parts, which can be as large, and isn't given as a value. It has hardly been tested at this nucleus, and may be several times off.", "Spin–orbit coupling is left out, which can move the gradients at and beside Ir. In our tests it moved some heavy elements' by next to nothing, and Bi's in Bi₂Se₃ by over half.", "The gradients are those of the magnetic state, whose order, uneven filling of the orbitals or slight distortion can give a site a gradient or an asymmetry that the structure's symmetry forbids."], "caution": "The crystal's structure or ground state is in some doubt; see the notes after the results.", "structure": {"cell": {"a": 4.965, "b": 8.919, "c": 3.986}, "sites": [["La", "2a", 0, 0, 0], ["Ni", "4f", 0.25, 0.25, 0.5], ["Ni", "4i", 0, 0.3251, 0], ["Ir", "2c", 0.5, 0, 0.5]], "relaxed_in": "r²SCAN", "starting_structure": "a guess, made by putting other elements into another crystal's structure, and relaxing or resizing it with learned potentials"}, "values": {"sites": {"Ir": {"isomer_shift_mm_per_s": 1.51, "quadrupole_splitting_mm_per_s": -4.18, "Vzz_1e21_V_per_m2": -24.7, "asymmetry": 0.78, "Vzz_axis": "along b", "contact_hyperfine_field_T": null}}}, "ground_state": {"method": "r²SCAN", "program": "dft", "energy_above_hull_meV_per_atom": 3, "magnetic_order": "ferromagnetic"}, "notes_on_the_results": {"notes": ["The parameters are for atoms at rest. Velocities are for the γ ray of 73 keV. The splitting has the sign of eQVzz, for the ground level's tabulated quadrupole moment Q of +751 mb (Stone, IAEA, INDC(NDS)-0833, 2021).", "At Ir the calculation gives a contact hyperfine field of −20.1 T, counted as positive along the crystal's net spin moment.", "By Löwdin's projections in the DFT code, Ir's d orbitals hold 8.12 electrons, and dxy + dx²−y² − (dxz + dyz)/2 − dz² is +0.17, with z along the axis of Vzz. These counts move charge from anions to cations, so they compare only between sites with like neighbours, and to about 0.03 electron. A positive imbalance makes Vzz more positive, but uneven p orbitals, which aren't counted, often outweigh it.", "The isomer shift is against Ir metal, from the density at the nucleus by a straight line that is fitted to the measured shifts of 7 sites. So few sites make the known error itself unsure, and five of them are complex ions, which we calculated in salts of our own choice.", "The remaining notes are on the crystal's structure and ground state.", "DFT often gives a metal weak moments that the real one lacks, so this one's may not be real."]}, "run_times": {"this_property": ["r²SCAN single point with electric field gradients (6 atoms, 4,320 k-points, spin-polarised): 61 s on 16 vCPUs (Intel Xeon).", "r²SCAN single point with electric field gradients on a coarser k-mesh as a check (6 atoms, 2,048 k-points, spin-polarised): 4.1 min on 4 vCPUs (Intel Xeon).", "r²SCAN single point (6 atoms, 960 k-points, spin-polarised): 1.9 min on 4 vCPUs (AMD EPYC).", "Together these used 40 vCPU-minutes."]}}